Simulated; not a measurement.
{"formula": "C2H5CdN3O5S", "space_group": "P-1", "property": "electric field gradients and quadrupole couplings", "method": {"name": "r²SCAN+rVV10", "program": "dft", "known_error": "In our tests on 74 crystals, 83 quadrupole couplings of various elements lay typically 10% from the measured ones, and within 25% four times in five, though small ones can be far off."}, "notes": ["The gradients are for atoms at rest. Vzz is the tensor's principal value of largest size. A coupling is the size of eQVzz/h, for the isotope's tabulated quadrupole moment Q (Stone, IAEA, INDC(NDS)-0833, 2021). A site's number counts its element's sites in the structure's order.", "Our tests had no ²H, and no ¹⁴N in a molecule. Where water or a CH₃, NH₃ or NH₄ group turns, a measured coupling is an average, and can be far smaller.", "The remaining notes are on the crystal's structure and ground state.", "The gap in r²SCAN+rVV10 is typically 20 to 30% too narrow, by our tests."], "caution": "Some of these results are doubtful; see the notes after them.", "structure": {"cell": {"a": 5.517, "b": 7.774, "c": 9.347, "alpha": 77.82, "beta": 72.68, "gamma": 86.57}, "sites": [["Cd", "1a", 0, 0, 0], ["Cd", "1h", 0.5, 0.5, 0.5], ["C", "2i", 0.0034, 0.5663, 0.7706], ["C", "2i", 0.2958, 0.7301, 0.773], ["O", "2i", 0.2233, 0.2657, 0.5339], ["O", "2i", 0.2565, 0.9476, 0.1593], ["O", "2i", 0.2935, 0.6954, 0.3517], ["O", "2i", 0.3324, 0.137, 0.8034], ["O", "2i", 0.4615, 0.6811, 0.0841], ["N", "2i", 0.0889, 0.3419, 0.1208], ["N", "2i", 0.0951, 0.7629, 0.8824], ["N", "2i", 0.2468, 0.6084, 0.7011], ["H", "2i", 0.0379, 0.2763, 0.5642], ["H", "2i", 0.1065, 0.5262, 0.2558], ["H", "2i", 0.2704, 0.3395, 0.044], ["H", "2i", 0.2574, 0.1924, 0.6247], ["H", "2i", 0.4762, 0.7953, 0.7444], ["S", "2i", 0.4203, 0.7976, 0.1941]], "relaxed_in": "r²SCAN+rVV10", "starting_structure": "a measured one from the Crystallography Open Database"}, "values": {"sites": {"Cd1": {"Vzz_1e21_V_per_m2": -7.05, "asymmetry": 0.35}, "Cd2": {"Vzz_1e21_V_per_m2": -10.4, "asymmetry": 0.23}, "C1": {"Vzz_1e21_V_per_m2": -2.67, "asymmetry": 0.5}, "C2": {"Vzz_1e21_V_per_m2": -2.41, "asymmetry": 0.53}, "O1": {"Vzz_1e21_V_per_m2": -12.7, "asymmetry": 0.79, "isotope": "17O", "quadrupole_coupling_size_MHz": 7.84, "highest_NQR_line_MHz": 2.15}, "O2": {"Vzz_1e21_V_per_m2": 13.6, "asymmetry": 0.13, "isotope": "17O", "quadrupole_coupling_size_MHz": 8.41, "highest_NQR_line_MHz": 2.51}, "O3": {"Vzz_1e21_V_per_m2": 13.8, "asymmetry": 0.25, "isotope": "17O", "quadrupole_coupling_size_MHz": 8.53, "highest_NQR_line_MHz": 2.53}, "O4": {"Vzz_1e21_V_per_m2": 13.8, "asymmetry": 0.25, "isotope": "17O", "quadrupole_coupling_size_MHz": 8.57, "highest_NQR_line_MHz": 2.54}, "O5": {"Vzz_1e21_V_per_m2": 13.4, "asymmetry": 0.14, "isotope": "17O", "quadrupole_coupling_size_MHz": 8.28, "highest_NQR_line_MHz": 2.47}, "N1": {"Vzz_1e21_V_per_m2": 5.88, "asymmetry": 0.49, "Vzz_axis": "at 74° to the line to its nearest atom, an H", "isotope": "14N", "quadrupole_coupling_size_MHz": 2.91, "highest_NQR_line_MHz": 2.54}, "N2": {"Vzz_1e21_V_per_m2": 7.43, "asymmetry": 0.82, "Vzz_axis": "at 56° to its shortest bond (to C)", "isotope": "14N", "quadrupole_coupling_size_MHz": 3.67, "highest_NQR_line_MHz": 3.51}, "N3": {"Vzz_1e21_V_per_m2": -5.42, "asymmetry": 0.41, "Vzz_axis": "at 52° to its shortest bond (to C)", "isotope": "14N", "quadrupole_coupling_size_MHz": 2.68, "highest_NQR_line_MHz": 2.29}, "H1": {"Vzz_1e21_V_per_m2": 3.46, "asymmetry": 0.12, "isotope": "2H", "quadrupole_coupling_size_MHz": 0.239, "highest_NQR_line_MHz": 0.186}, "H2": {"Vzz_1e21_V_per_m2": 2.77, "asymmetry": 0.07, "isotope": "2H", "quadrupole_coupling_size_MHz": 0.191, "highest_NQR_line_MHz": 0.147}, "H3": {"Vzz_1e21_V_per_m2": 2.21, "asymmetry": 0.21, "isotope": "2H", "quadrupole_coupling_size_MHz": 0.153, "highest_NQR_line_MHz": 0.122}, "H4": {"Vzz_1e21_V_per_m2": 3.52, "asymmetry": 0.13, "isotope": "2H", "quadrupole_coupling_size_MHz": 0.243, "highest_NQR_line_MHz": 0.19}, "H5": {"Vzz_1e21_V_per_m2": 2.85, "asymmetry": 0.06, "isotope": "2H", "quadrupole_coupling_size_MHz": 0.197, "highest_NQR_line_MHz": 0.151}, "S": {"Vzz_1e21_V_per_m2": 1.25, "asymmetry": 1.0, "isotope": "33S", "quadrupole_coupling_size_MHz": 2.1, "highest_NQR_line_MHz": 1.21}}}, "ground_state": {"method": "r²SCAN+rVV10", "program": "dft", "energy_above_hull_meV_per_atom": 146, "magnetic_order": "none"}, "notes_on_the_results": {"notes": ["By Löwdin's projections, N1's p orbital along the axis of Vzz holds 1.07 electrons, and the two across it 1.39 each on average; N2's p orbital along the axis of Vzz holds 1.01 electrons, and the two across it 1.42 each on average; N3's p orbital along the axis of Vzz holds 1.56 electrons, and the two across it 1.22 each on average. These counts move charge from anions to cations, so they compare only between sites with like neighbours, and to about 0.03 electron. In our tests such counts followed large changes of a gradient, but not always those of about 10%.", "Where the asymmetry is near 1, Vzz's sign and axis say little."]}, "run_times": {"this_property": ["r²SCAN+rVV10 single point with electric field gradients (34 atoms, 112 k-points): 19 s on 16 vCPUs (AMD EPYC).", "r²SCAN+rVV10 single point (34 atoms, 112 k-points): 28 s on 16 vCPUs (AMD EPYC).", "Together these used 13 vCPU-minutes."]}}